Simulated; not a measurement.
{"film": "amorphous In–Ga–Zn oxide (In:Ga:Zn = 4:2:3)", "defect": "one added H", "method": "Plane-wave PAW DFT in VASP 6.6.1, with the potentials In_d, Ga_d_GW, Zn, O and H, at 450 eV, in a periodic amorphous cell of about 72 metal atoms, made self-consistent at the one k-point (¼, ¼, ¼). Each run begins with a rough one in PBEsol, which in a charged cell gives a BRMIX warning, as it starts from neutral atoms. Every run is a single point at a structure that r²SCAN relaxed in our DFT code, in a cell that a learned potential had quenched. A defect's structure is a minimum from a search about one site. It needn't be the lowest there, nor its charge the stable one. The cell has one defect for about 100 O, and a uniform background cancels any charge. Its O are matched to the perfect film's by the least movement, which also names any vacant site, and a distance from the defect is from the nearest of that site and its H. r²SCAN and LAK are meta-GGAs, and HSE06 is a screened hybrid. A quadrupole coupling, as NMR sees it, is C_Q = eQV_zz/h, where V_zz is the largest principal value in size of the electric field gradient at the nucleus, with the atoms at rest and no spin. η is that tensor's asymmetry, from 0 to 1, and near 1 the sign of C_Q means little. Q is 2.85783 for ²H, −25.58 for ¹⁷O, 772 for ¹¹⁵In, 107 for ⁷¹Ga and 122 for ⁶⁷Zn, in mb (Pyykkö, Mol. Phys. 116, 1328, 2018), the last good to 8%. The cores are frozen, so their polarisation is left out. The atoms described are any H, any hydroxyl's O, the nearest metal to any H on metal and, where electrons are trapped, the nearby metal or pair of metals whose spheres gain most s electrons in r²SCAN. Beside an H, those must also match the metals that hold the electrons in our DFT code. If that leaves no O or no metal, the most changed one is added, which is that within 4 Å whose 1s level the defect moves most, up or down. In, Ga and Zn count as bonded to O within 2.65, 2.35 and 2.5 Å, and to H within 2.45, 2.2 and 2.25, and H to O within 1.3.", "film's_making": "The film is modelled by 6 cubic, periodic and stoichiometric cells of 168 atoms, with no surface and no hydrogen of their own. A learned potential cooled each from a melt, at 10 K/ps from 1,900 to 700 K, at no pressure. 2 more of this film's cells were dropped for beginning to crystallise. r²SCAN relaxed the cells to zero pressure, though a cube keeps a shear stress of about 1 GPa, and aged them: it put a vacancy (neutral, and +2) or a proton at each O, or a hydride beside each metal atom, relaxed, undid that and relaxed again, and kept any form that was over 0.04 eV lower with no O–O or metal–metal bond. A wider search can still find lower ones. A sputtered or ALD film isn't made so, and its structure may differ.", "known_errors": "Against PySCF's r²SCAN with all electrons in 11 small molecules, the gradients at In, Ga and Zn were on average 10 to 12% too small with the usual potentials, and 2 to 4% with semicore ones, which free the next s and p shells. With either they were about 4% too small at O, and 3% too large at H. In four cells of amorphous InGaZnO₄, semicore potentials raised In's by 10%, Ga's by 9% and Zn's by 4%. No value here is corrected for that. In five defects' cells with the usual potentials, a cutoff of 600 eV or four k-points moved an element's in r²SCAN by under 1% on average. No larger cell was tried, and no second code has repeated a film.", "lab_check": "Against seven measured couplings of Zn, Ga and O in crystalline oxides and hydroxides, r²SCAN's median miss was 20%, which misses our bar of 15%, LAK's 20% and HSE06's 18%. r²SCAN's were 20 to 26% too small at three Ga, 43% at the one Zn, and up to 17% too large at three O. With semicore potentials, which we tried afterwards, its median miss was 18%. We found none at In or H, or in a film.", "series": "Quadrupole couplings: added H atoms in amorphous In–Ga–Zn oxide (In:Ga:Zn = 4:2:3)", "cell": {"name": "cell 6, site 136", "atoms_with_no_defect": "In32 Ga16 Zn24 O96", "side_Å": 13.03, "film's_density_g/cm³": 6.04}, "charge": "−1", "hydrogen_is": "H on metal", "atoms_within_4_Å_of_the_defect_or_described_below,_by_their_numbers_in_this_cell,_xyz_in_Å": "H 168: 0.00 0.00 0.00; In 12: 0.64 -1.59 0.62; In 0: -1.00 0.45 -1.70; O 139: 0.78 2.34 0.32; O 109: -0.36 -1.48 -2.06; O 163: -2.19 1.58 -0.38; Ga 34: -0.98 2.54 0.61; O 80: -0.50 -1.25 2.53; O 126: 2.42 -0.94 1.43; O 141: 0.44 1.61 -2.59; O 103: -0.93 -2.95 0.38; Zn 59: 1.71 2.41 -1.42; Zn 56: 3.37 0.20 0.25; O 154: 2.69 -1.33 -1.75; O 125: -1.48 2.20 2.37; In 16: -2.22 0.15 2.88; Zn 60: -1.64 -2.87 -2.06; O 152: 3.40 1.36 -1.36", "about_this_form": ["This form came from a search for H on metal, which usually isn't the lowest at this charge: in r²SCAN a hydroxyl beside a metal–metal bond is often lower.", "The film doesn't go back once this defect is undone, so its changes include a lasting rearrangement."], "nuclei": [{"nucleus": "²H of atom 168", "is": "an H on metal", "neighbours_(and_how_many_O_each_metal_has)": "In at 1.82 Å (4 O), In at 2.02 Å (4 O); nearest O at 2.48 and 2.56 Å", "C_Q_MHz": {"r²SCAN": 0.059, "LAK": 0.061, "HSE06": 0.06}, "η": {"r²SCAN": 0.24, "LAK": 0.24, "HSE06": 0.23}}, {"nucleus": "¹⁷O of atom 109", "is": "the most changed O within 4 Å", "neighbours_(and_how_many_O_each_metal_has)": "Zn at 1.89 Å (4 O), In at 2.07 Å (4 O), In at 2.15 Å (6 O)", "from_the_defect_Å": 2.56, "in_the_perfect_film": "Zn at 1.94 Å (4 O), In at 2.15 Å (5 O), In at 2.24 Å (5 O), In at 2.35 Å (5 O)", "moved_from_there_Å": 0.42, "in_the_perfect_film_in_r²SCAN": {"C_Q_MHz": 1.04, "η": 0.51}, "C_Q_MHz": {"r²SCAN": 4.21, "LAK": 3.99, "HSE06": 4.37}, "η": {"r²SCAN": 0.05, "LAK": 0.02, "HSE06": 0.08}}, {"nucleus": "¹¹⁵In of atom 12", "is": "the nearest metal to an H on metal", "neighbours": "O at 2.06, 2.09, 2.25 and 2.49 Å; H at 1.82 Å; nearest metal Zn at 3.28 Å", "from_the_defect_Å": 1.82, "in_the_perfect_film": "O at 2.05, 2.11, 2.11, 2.16 and 2.35 Å; nearest metal Zn at 3.26 Å", "moved_from_there_Å": 0.38, "in_the_perfect_film_in_r²SCAN": {"C_Q_MHz": -204, "η": 0.67}, "C_Q_MHz": {"r²SCAN": 328, "LAK": 326, "HSE06": 346}, "η": {"r²SCAN": 0.65, "LAK": 0.65, "HSE06": 0.67}}], "other_atoms_within_4_Å": {"columns": "the atom (and its neighbours), its distance from the defect in Å, C_Q in MHz in the perfect film in r²SCAN, the same here in r²SCAN, LAK and HSE06, and η here in r²SCAN", "rows": ["In 0 (4 O and 1 H, was 5 O) 2.02 -122 -118 -116 -127 0.50", "O 139 (InGaZn, was In2Ga) 2.48 -3.62 4.57 4.20 4.78 0.80", "O 163 (In2Ga) 2.73 4.15 5.10 4.71 5.37 0.11", "Ga 34 (4 O) 2.79 16.3 -15.8 -16.0 -16.7 0.36", "O 80 (In3Ga, was In2Ga) 2.86 4.57 3.14 2.96 3.31 0.65", "O 126 (In2Zn) 2.96 6.05 5.88 5.45 6.13 0.25", "O 141 (In2Zn) 3.08 4.67 4.68 4.24 4.96 0.20", "O 103 (In3) 3.12 4.56 -3.27 -3.05 -3.44 0.86", "Zn 59 (4 O) 3.28 -33.5 27.2 27.7 27.7 0.64", "Zn 56 (4 O, was 5 O) 3.38 -25.6 -26.5 -26.8 -27.7 0.34", "O 154 (InGa2, was InGa2Zn) 3.47 -3.33 -3.21 -2.99 -3.37 0.35", "O 125 (InGa2Zn) 3.55 -2.36 1.75 1.64 1.87 0.49", "In 16 (6 O) 3.64 160 135 131 144 0.96", "Zn 60 (4 O) 3.89 -21.0 -25.4 -25.7 -26.5 0.69", "O 152 (InGaZn2) 3.91 1.89 -1.79 -1.61 -1.95 0.44"]}, "run_times": ["r²SCAN ground state, with core levels and field gradients, in VASP, 2 runs (168 to 169 atoms): 496 to 502 s each on 16 vCPUs (AMD EPYC, Intel Xeon).", "LAK ground state, with core levels and field gradients, in VASP (169 atoms): 534 s on 16 vCPUs (AMD EPYC).", "HSE06 ground state, with core levels and field gradients, in VASP (169 atoms): 4,604 s on 16 vCPUs (AMD EPYC)."]}